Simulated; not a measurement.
{"formula": "CuIn5S8", "space_group": "C2", "property": "effective masses", "method": {"name": "r²SCAN without spin–orbit coupling or phonons, as the bare bands' conductivity masses, averaged over each edge's carriers at 300 K", "program": "The DFT code and BoltzTraP2 26.3.1"}, "notes": ["A carrier's mass is the harmonic mean over directions.", "The distance to the next band is the least at one k-point, among the states within 0.1 eV of the edge.", "Coordinates of k are in the reciprocal axes of the conventional cell.", "The remaining notes are on the crystal's structure and ground state.", "r²SCAN puts Cu's and Ag's filled d levels too high, so such a compound's gap is typically 0.6 to 1.1 eV too narrow, and can close."], "caution": "Some of these results are doubtful; see the notes after them.", "structure": {"cell": {"a": 7.888, "b": 11.214, "c": 7.883, "beta": 90.17}, "sites": [["Cu", "2a", 0, 0, 0], ["In", "2a", 0, 0.5105, 0], ["In", "2b", 0, 0.501, 0.5], ["In", "2b", 0, 0.9907, 0.5], ["In", "4c", 0.2386, 0.7513, 0.2351], ["S", "4c", 0.0124, 0.3679, 0.2484], ["S", "4c", 0.0146, 0.8768, 0.765], ["S", "4c", 0.2346, 0.1233, 0.0143], ["S", "4c", 0.2483, 0.1335, 0.4899]], "relaxed_in": "r²SCAN", "starting_structure": "a guess, made by putting other elements into another crystal's structure, and relaxing or resizing it with learned potentials"}, "values": {"electron_mass_mₑ": 0.2, "electron_masses_by_direction_mₑ": {"at 10° from [101]": 0.19, "at 10° from [10−1]": 0.2, "along b": 0.22}, "electron_density_of_states_mass_mₑ": 0.19, "effective_density_of_conduction_states_at_300_K_per_cm3": 2.1e+18, "conduction_bottom_at": "Γ", "distance_to_the_next_conduction_band_eV": 1.0, "hole_mass_mₑ": 1.5, "hole_masses_by_direction_mₑ": {"along a": 0.68, "along b": 2.7, "along c": 6.0}, "hole_density_of_states_mass_mₑ": 3.4, "effective_density_of_valence_states_at_300_K_per_cm3": 1.5e+20, "valence_top_at": "zone-boundary point k = (0, 0, 0.5)", "distance_to_the_next_valence_band_eV": 0.0}, "measured": ["Measured on CuIn5S8 (alloy, Fd-3m): electron mass 0.2 m_e (fit to temperature-dependent Hall data)."], "ground_state": {"method": "r²SCAN", "program": "dft", "energy_above_hull_meV_per_atom": 37, "magnetic_order": "none"}, "notes_on_the_results": {"notes": ["The valence band comes within 0.02 eV of its top at Γ too.", "The gap of these bands, 0.65 eV, is well under HSE06's with spin–orbit coupling, 1.44, so a light band's mass is probably too light.", "The remaining notes are on the crystal's structure and ground state.", "The crystal lies 37 meV per atom above another structure of this formula, one from the Materials Project in space group F-43m."], "on_the_method": {"known_error": "These bands' gap is far from HSE06's, which our tests don't cover, and a light band's mass can then be off by a factor of two or more."}}, "run_times": {"this_property": ["r²SCAN single point with band energies, 6 runs (14 atoms, 60 k-points): from 8 s (bands at 44 k-points) to 45 s (bands at 320 k-points) on 16 vCPUs (AMD EPYC), summing to 2.9 min.", "BoltzTraP2, band interpolation and Boltzmann transport (14 atoms, 4 bands, 741 irreducible k-points): 19 s on 4 vCPUs (AMD EPYC).", "Together these used 48 vCPU-minutes."]}}